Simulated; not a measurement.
{"formula": "Sr2ZnAl3", "space_group": "Cm", "property": "relaxed structure and formation energy", "method": {"name": "r²SCAN", "program": "dft", "known_error": "On alloys and other crystals with few anions or none in our tests, it missed measured formation enthalpies by 0.05 eV per atom and volumes by 1.5% on average. Its competing phases and elements may have used one too. Put on one zero, their energies agreed within 0.13 meV per atom in nine of ten, but about one magnetic run in fifty ended in another state."}, "notes": ["A learned potential took the relaxation's first steps, and DFT finished it. No distortion of lower symmetry was looked for, except any that an order of spins or orbitals brings, so the crystal may be unstable against one.", "The hull is built from a list of measured and predicted phases of these elements, in the same method. Most of those were relaxed by a learned potential and then loosely by DFT, which in a few left the potential's cell as it was.", "The states at the Fermi level are averaged over about 0.1 eV.", "A label such as Sr1 counts that element's sites, in the structure's order.", "The formation energy is relative to fcc Sr (ferromagnetic in r²SCAN, unlike the real metal; the moments lower that metal by about 8 meV per Sr atom), hcp Zn and fcc Al.", "Our list of phases has no other structure of this formula, so none was compared."], "structure": {"cell": {"a": 11.138, "b": 4.716, "c": 7.862, "beta": 134.24}, "sites": [["Sr", "2a", 0, 0, 0], ["Sr", "2a", 0.1045, 0, 0.6078], ["Zn", "2a", 0.3862, 0, 0.57], ["Al", "2a", 0.3915, 0, 0.2116], ["Al", "2a", 0.7121, 0, 0.0287], ["Al", "2a", 0.7172, 0, 0.3987]], "relaxed_in": "r²SCAN", "before_relaxation": {"source": "a calculated one from the Alexandria database", "space_group": "Cm", "cell": {"a": 11.175, "b": 4.733, "c": 7.886, "beta": 134.27}, "sites": [["Sr", "2a", 0, 0, 0], ["Sr", "2a", 0.1051, 0, 0.6084], ["Zn", "2a", 0.3874, 0, 0.5718], ["Al", "2a", 0.3922, 0, 0.2109], ["Al", "2a", 0.7129, 0, 0.0292], ["Al", "2a", 0.7161, 0, 0.3984]]}}, "values": {"formation_energy_eV_per_atom": -0.291, "energy_above_hull_meV_per_atom": 13, "cohesive_energy_eV_per_atom": 2.93, "band_gap_eV": 0.0, "states_at_fermi_level_per_eV_per_atom": 0.37, "unenhanced_sommerfeld_coefficient_mJ_per_K2_per_mol_of_atoms": 0.88, "density_g_per_cm3": 3.61, "volume_Å3_per_atom": 24.65, "magnetic_order": "none", "dimensions_of_bonding": 3, "is_polar": true, "nearest_neighbours_Å": {"Zn–Al": 2.72, "Al–Al": 2.76, "Sr–Al": 3.23, "Sr–Zn": 3.25}, "neighbours": {"Sr1": "9 Al at 3.23 to 3.55 Å, 3 Zn (1 at 3.42 and 2 at 3.55 Å) and 4 Sr (2 at 3.94, 1 at 3.98 and 1 at 4.05 Å)", "Sr2": "3 Zn (2 at 3.25 and 1 at 3.35 Å), 9 Al at 3.25 to 3.57 Å and 4 Sr (2 at 3.94, 1 at 3.98 and 1 at 4.05 Å)", "Zn": "4 Al (2 at 2.72, 1 at 2.81 and 1 at 2.86 Å) and 6 Sr at 3.25 to 3.55 Å", "Al1": "3 Al (2 at 2.76 and 1 at 2.81 Å), 1 Zn at 2.86 Å and 6 Sr at 3.25 to 3.55 Å", "Al2": "3 Al (2 at 2.76 and 1 at 2.87 Å), 1 Zn at 2.81 Å and 6 Sr at 3.23 to 3.52 Å", "Al3": "2 Zn at 2.72 Å, 2 Al at 2.81 and 2.87 Å and 6 Sr at 3.26 to 3.57 Å"}, "lowest_mixture_of_other_formulas": [{"formula": "SrZn2Al2", "space_group": "I4/mmm", "share_of_atoms": 0.417, "formation_energy_eV_per_atom": -0.329, "structure_is_by_analogy": true}, {"formula": "Sr4Al5", "space_group": "P6_3/mmc", "share_of_atoms": 0.3, "formation_energy_eV_per_atom": -0.282, "structure_is_by_analogy": true}, {"formula": "Sr7Al10", "space_group": "R-3m", "share_of_atoms": 0.283, "formation_energy_eV_per_atom": -0.29, "structure_is_by_analogy": true}], "energy_above_that_mixture_meV_per_atom": 13}, "notes_on_the_results": {"notes": ["The relaxed crystal is itself among the listed phases, one from Alexandria.", "No moments survive from a start with parallel spins."]}, "run_times": {"relaxation_and_ground_state": ["The learned potential PET-MAD, first guess at the structure, which DFT may not use (6 atoms): 11 s on 4 vCPUs (Intel Xeon).", "r²SCAN single point, 4 runs (6 atoms): from 9 s (256 k-points, light settings) to 22 s (672 k-points) on 4 vCPUs (AMD EPYC), summing to 60 s.", "r²SCAN relaxation (6 atoms, 256 k-points, 5 steps): 10 s on 16 vCPUs (AMD EPYC).", "r²SCAN single point with band energies (6 atoms, 320 k-points, bands at 403 k-points): 20 s on 16 vCPUs (AMD EPYC).", "Together these used 13 vCPU-minutes."]}}